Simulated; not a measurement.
{"step": "cyclo[C(CCH2)CHCH(O)CHCH]* → cyclo[C(CCH)CHCH(O)CHCH]* + H*", "face": "Ru(10-11)", "about": "Part of a network of reactions for the thermal atomic layer deposition of Ru on itself. The slab was cut from the crystal at rev-vdW-DF2's lattice (a = 2.711, c = 4.276 Å), and is 6.5 Å thick, with its lowest 50% of atoms held. In rev-vdW-DF2 its surface energy is 10% above that of the lowest face that was tried, (0001). In rev-vdW-DF2's tests of this slab with Cl, CO and an adatom, a finer k-mesh than the energies' moved an energy of adsorption by up to 0.02 eV (1.0%), a wider cell (where the site was the same) by 0.008 eV (0.4%), and more held layers by 0.09 eV (4.8%), where the percentages are of those energies' mean size.", "method": "Plane-wave PAW DFT in our DFT code. rev-vdW-DF2 made the structures and vibrations, from starts that learned potentials proposed, and r²SCAN+rVV10, optB88-vdW and RPBE are single points on those structures. optB88-vdW is close kin to rev-vdW-DF2, so their agreement shows little, and RPBE has no dispersion, so it binds large fragments too weakly. A star marks what is adsorbed. Each fragment is alone in its cell on a clean face, where a film that grows is crowded and rough. Energies are electronic, with no zero-point energy unless they say so. The slab is Ru56, with its lowest 28 atoms held, in a cell of 0.93 nm² by 22.5 Å, with a dipole correction. Its k-mesh is 2×2 shifted for structures and 3×3 for energies, which are extrapolated from a Gaussian smearing of 0.2 eV. Each energy had a search for lower electronic states. rev-vdW-DF2's also tested for a magnet, and the other methods have spin only where it found one. Wavenumbers are with the slab held still, so by the reduced mass the stretch of a bond to one of its atoms is too low, by up to about half where that atom is much the lighter. Reactants and products are each at their lowest found, and apart, from runs that aren't among those timed here. Atoms count as bonded within 1.22 times the sum of their covalent radii plus 0.1 Å, and hollows of different stacking aren't told apart.", "search": "The learned potential PET-MAD began 18 scans and 40 guesses with the bonds half made, and refined the lowest, which it also tried at 24 other places. Another learned potential climbed from 32 copies of the lowest tops. DFT tried 3 of the lowest paths, and a lower one may exist. Moves between sites and conformers are taken to be faster than the step. One calculator jumped between all these structures, which is the likely cause of any warning on its trajectory's energy.", "known_errors": ["Against 15 barriers of small molecules on Ru, Rh, Ir and NiAl, derived from measurements (three are those of functionals that match molecular beams, one of them RPBE), the mean absolute error was 0.41 eV (46% of the mean size) in rev-vdW-DF2, 0.50 (55%) in r²SCAN+rVV10, 0.35 (39%) in optB88-vdW and 0.16 (18%) in RPBE. On average rev-vdW-DF2 put the 7 from the gas 0.56 eV (77%) too low, the 5 splittings on the surface 0.29 eV (31%) too low and the 3 recombinations 0.28 eV (22%) too high. In rev-vdW-DF2, 29 differences between them of over 0.2 eV (0.87 on average) were 58% off, and 86% had the right sign. So rev-vdW-DF2 missed our pass mark (0.2 eV and 25%, with differences under 50% off and 85% right in sign). RPBE met it. Trends between faces are barely tested. No measured case had a halogen, a precursor or a large ligand, or was on Mo or a silicide.", "A random 162 steps were searched again on PET-MAD alone, about three times as hard and from another seed. In rev-vdW-DF2 its top was over 0.1 eV lower (about 14% of a typical barrier) in 24, and that much higher in 11. Only 10 of the lower ones were converged saddles that lead to the products, and those were at most 0.5 eV lower.", "As a test of the program alone, VASP made r²SCAN+rVV10 single points on the same structures for 1099 steps of smaller fragments without spin. Its barriers differed from our DFT code's by a mean 0.004 eV (0.6% of their mean size), and by at most 0.03."], "outcome": "The top is a saddle that was converged on DFT's forces, with a negative curvature along its mode. DFT relaxations from its two sides gave the structures before and after it. Those could stop at 0.05 eV/Å, so either may be a shelf and no true minimum.", "top_above_the_reactants_eV": {"rev-vdW-DF2": 0.4, "r²SCAN+rVV10": 0.44, "optB88-vdW": 0.44, "RPBE": 0.42, "range": "0.04 eV, 9% of their mean size (0.04 eV without RPBE)"}, "reaction_energy_eV": {"rev-vdW-DF2": -0.39, "r²SCAN+rVV10": -0.47, "optB88-vdW": -0.28, "RPBE": -0.29, "range": "0.19 eV, 53% of their mean size (0.19 eV without RPBE)", "signs": "agree"}, "rates": {"about": "By transition-state theory, at kT/h over the highest in free energy of the top and the two sides, with no tunnelling, diffusion or count of equivalent paths. Where two fragments meet, a constant is per site, and is to be multiplied by both coverages. The adsorbate's atoms vibrate harmonically on a rigid slab, with imaginary modes and those under 50 cm⁻¹ raised to that, which understates the entropy of what is loosely bound.", "°C": [200, 300, 400], "forward": {"rev-vdW-DF2_zero_point_change_to_the_top_eV": -0.13, "rev-vdW-DF2_prefactor_over_the_top_at_300_°C_per_s": "8.0e+12", "log10_rate_constant_per_s": {"rev-vdW-DF2": [9.9, 10.5, 10.9], "r²SCAN+rVV10": [9.5, 10.1, 10.6], "optB88-vdW": [9.5, 10.1, 10.6], "RPBE": [9.7, 10.3, 10.8], "range": [0.4, 0.4, 0.3], "range_without_RPBE": [0.4, 0.4, 0.3]}}, "backward": {"rev-vdW-DF2_zero_point_change_to_the_top_eV": 0.0, "rev-vdW-DF2_prefactor_over_the_top_at_300_°C_per_s": "1.2e+13", "log10_rate_constant_per_s": {"rev-vdW-DF2": [4.6, 6.2, 7.2], "r²SCAN+rVV10": [3.3, 5.1, 6.3], "optB88-vdW": [5.4, 6.8, 7.7], "RPBE": [5.4, 6.8, 7.8], "range": [2.1, 1.7, 1.5], "range_without_RPBE": [2.1, 1.7, 1.4]}}}, "in_rev-vdW-DF2": {"apart": {"cyclo[C(CCH2)CHCH(O)CHCH]*": "C to 2 Ru (×2); C to 1 Ru (×4); O to 2 Ru", "cyclo[C(CCH)CHCH(O)CHCH]*": "C to 3 Ru; C to 2 Ru; C to 1 Ru (×4); O to 2 Ru", "H*": "H to 3 Ru"}, "along_the_path": {"before": {"eV_against_the_top_on_the_structures_mesh": -0.4, "parting_C1–H2_Å": 1.14, "bonded": "C to 2 Ru (×2); C to 1 Ru (×4); O to 2 Ru"}, "top": {"eV_against_the_top_on_the_structures_mesh": 0.0, "parting_C1–H2_Å": 1.58, "bonded": "C to 2 Ru (×2); H to 1 Ru; C to 1 Ru (×4); O to 2 Ru"}, "after": {"eV_against_the_top_on_the_structures_mesh": -0.69, "parting_C1–H2_Å": 2.94, "bonded": "C to 2 Ru (×2); H to 2 Ru; C to 1 Ru (×4); O to 2 Ru"}}, "at_the_top": {"bonds_to_the_slab_Å": {"C1–Ru(s)": [2.12, 2.19], "H2–Ru(s)": [1.68], "C4–Ru(s)": [2.07, 2.18], "C5–Ru(s)": [2.23], "C6–Ru(s)": [2.28], "C8–Ru(s)": [2.14], "O12–Ru(s)": [2.08, 2.11], "C13–Ru(s)": [2.17]}, "own_bonds_Å": {"C1–C4": 1.42, "C4–C5": 1.46, "C5–C6": 1.49, "C6–C8": 1.44, "C8–C10": 1.53, "C10–O12": 1.44, "C5–C13": 1.45, "C10–C13": 1.52}, "bader_charge_e": -1.32, "bader_charges_e": {"C1": -0.24, "C4": -0.28, "C5": -0.07, "C6": -0.13, "C8": -0.13, "C10": 0.48, "O12": -0.96, "C13": -0.15}, "work_function_eV": {"clean": 5.2, "with_it": 4.32}, "d_band_centre_of_the_bonded_atoms_when_clean_eV": -1.38, "largest_move_of_a_slab_atom_Å": 0.18, "wavenumbers_cm-1": "885i 132 175 233 278 318 350 356 400 426 463 497 509 538 575 598 681 711 765 811 847 853 882 902 933 969 1030 1056 1092 1147 1203 1239 1249 1274 1300 1369 1776 2874 2936 2995 2998 3069", "structure_Å": "C1 0.00 0.00 1.60; H2 1.45 0.59 1.80; H3 -0.52 0.56 2.39; C4 -0.06 -1.41 1.46; C5 -1.06 -2.42 1.78; C6 -2.53 -2.31 1.98; H7 -2.99 -1.40 2.38; C8 -3.07 -3.63 2.20; H9 -3.96 -3.80 2.80; C10 -1.91 -4.63 2.30; H11 -1.79 -4.98 3.35; O12 -2.09 -5.84 1.53; C13 -0.71 -3.83 1.85; H14 0.29 -4.11 2.21; Ru(s) -0.92 -0.51 -0.32; Ru(s) 1.31 0.79 0.13; Ru(s) 1.34 -1.91 0.01; Ru(s) -0.91 -3.32 -0.26; Ru(s) -3.57 -3.21 0.16; Ru(s) -0.97 -6.00 -0.25; Ru(s) -3.61 -5.98 0.11"}}, "run_times": ["a search for a fragment's poses with the learned potential PET-MAD (70 atoms): 806 s on 16 vCPUs (Intel Xeon).", "a search for a step's saddles with the learned potential PET-MAD (70 atoms): 290 s on 16 vCPUs (AMD EPYC).", "rev-vdW-DF2 search for a saddle and its ends in our DFT code, with the learned potential PET-MAD choosing the steps (70 atoms): 906 s on 16 vCPUs (AMD EPYC).", "rev-vdW-DF2 relaxation of a slab in our DFT code (56 atoms): 27 s on 16 vCPUs (AMD EPYC).", "rev-vdW-DF2 single point on a slab in our DFT code, with a search for lower electronic states, 3 runs (56 to 70 atoms): 19 to 454 s each on 16 vCPUs (AMD EPYC, Intel Xeon).", "r²SCAN+rVV10 single point on a slab in our DFT code, with a search for lower electronic states, 2 runs (56 to 70 atoms): 134 to 171 s each on 16 vCPUs (AMD EPYC, Intel Xeon).", "optB88-vdW single point on a slab in our DFT code, with a search for lower electronic states, 2 runs (56 to 70 atoms): 45 to 93 s each on 16 vCPUs (AMD EPYC, Intel Xeon).", "RPBE single point on a slab in our DFT code, with a search for lower electronic states, 2 runs (56 to 70 atoms): 65 to 76 s each on 16 vCPUs (Intel Xeon).", "searches for saddles and their ends with a learned potential, and not DFT (70 atoms): 19 s on one shared H100.", "rev-vdW-DF2 force constants of an adsorbate by finite differences in our DFT code, 3 runs (70 atoms): 345 to 595 s each on 16 vCPUs (AMD EPYC, Intel Xeon)."]}